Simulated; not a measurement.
{"formula": "Hf2PdSb3", "space_group": "P-4m2", "property": "phonon-limited electrical resistivity", "method": {"name": "Harmonic phonons and their coupling to the electrons by linear response in r²SCAN, without spin–orbit coupling, and then the Boltzmann equation, whose result our own script scales to the converged plasma energy", "program": "dft", "known_error": "In our tests it gave 0.35 to 1.6 times the measured resistivities of 37 compounds, and typically 0.85 times."}, "notes": ["The mesh of phonons stands for a supercell 11 Å wide. The electrons' smearing of 0.4 eV, with which the phonons were calculated, can hide a weak charge-density wave. For the sums over the Fermi surface, the phonons and their coupling were interpolated onto a much denser mesh.", "The resistivity that is given without an axis is the inverse of the conductivity's mean over directions, the mean free path is a mean too, and the plasma energy a root mean square.", "In our tests on 20 superconductors, λ in r²SCAN was typically 1.5 times the value inferred from experiment."], "structure": {"cell": {"a": 3.934, "c": 8.568}, "sites": [["Hf", "2g", 0, 0.5, 0.2622], ["Pd", "1a", 0, 0, 0], ["Sb", "1b", 0.5, 0.5, 0], ["Sb", "2g", 0, 0.5, 0.6209]], "relaxed_in": "r²SCAN", "starting_structure": "a calculated one from the Materials Project"}, "values": {"resistivity_300K_microohm_cm": 42, "resistivity_by_axis_300K_microohm_cm": {"a": 30, "c": 230}, "resistivity_rise_300K_percent_per_K": 0.35, "resistivity_77K_microohm_cm": 8.4, "resistivity_of_8nm_wire_along_best_of_three_axes_300K_microohm_cm": 51, "current_weighted_mean_free_path_300K_nm": 5.2, "drude_lifetime_300K_fs": 7.4, "electronic_thermal_conductivity_by_wiedemann_franz_300K_W_per_m_K": 17, "plasma_energy_eV": 4.0, "plasma_energy_by_axis_eV": {"a": 4.7, "c": 1.7}, "root_mean_square_fermi_speed_1e6_m_per_s": 0.54, "states_of_both_spins_at_fermi_level_per_eV_per_atom": 0.45, "electron_phonon_coupling_lambda": 0.59, "transport_electron_phonon_coupling": 0.56, "phonon_energy_below_which_half_of_the_transport_coupling_lies_meV": 11, "phonon_energy_below_which_half_of_the_resistivity_at_77K_lies_meV": 10}, "ground_state": {"method": "r²SCAN", "program": "dft", "energy_above_hull_meV_per_atom": 91, "magnetic_order": "none"}, "notes_on_the_results": {"notes": ["In μΩ cm, the resistivity is 1207 times the transport coupling, λ_tr, over the square of the plasma energy in eV, times 0.98 for how fully 300 K excites the phonons, and times 1.00 for the rest: the current favours the states that scatter least, and the bands change within kT of the Fermi level. The rise with temperature and the value at 77 K are by Ziman's formula, which at 77 K lay 10 to 80% above the full Boltzmann equation in our tests.", "The wire is a square one along a, the best of three directions at right angles, whose walls scatter every electron diffusely. Wires in other directions may differ: in our two tests on cubic metals, they gave up to 7% more in NiAl, and about twice as much in ReO₃.", "The mean free path isn't scaled to the converged plasma energy, and its convergence with the mesh for the Fermi surface wasn't checked. With an eighth of the points on the mesh for the Fermi surface, the resistivity comes out 4% lower, and changes by up to 4% along single directions, and the wire's differs by 2%. The density of states on the mesh for the Fermi surface is 3% below the converged one, so λ is probably about as much too low. The figure that is given for the states at the Fermi level is the converged one, and not the mesh's. The phonons' own mesh wasn't refined. At q = (0, 0, 0.5), q = (0.5, 0, 0.5) and q = (0.5, 0.5, 0.5) in the reciprocal axes of the cell that is given, where a distortion would double the primitive cell, the phonons are merely interpolated, so an instability there could be missed."]}, "run_times": {"this_property": ["r²SCAN single point, 2 runs (6 atoms): 6 s (64 k-points) and 20 s (648 k-points) on 4 vCPUs (Intel Xeon).", "r²SCAN relaxation (6 atoms, 294 k-points, 2 steps): 26 s on 4 vCPUs (Intel Xeon Platinum 8175M).", "r²SCAN DFPT electron–phonon coupling with its ground state, Boltzmann resistivity and Eliashberg equations (6 atoms, 216 k-points, 8-point q-mesh, 4,096-point fine k- and q-mesh): 21 min on 16 vCPUs (AMD EPYC).", "Together these used 5.7 vCPU-hours."]}}